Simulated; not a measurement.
{"formula": "BaMg11", "space_group": "I4_1/amd", "property": "plasma frequency and Fermi velocity", "method": {"name": "r²SCAN", "program": "The DFT code and BoltzTraP2 26.3.1", "known_error": "In our tests on 28 metals, its plasma frequencies missed the measured ones by 13% in the median and were mostly too high, most of all in the magnets Fe and FeSn, at 1.7 and 2.6 times the measured."}, "notes": ["BoltzTraP2 interpolated the bands from 236 irreducible k-points. The sums over the Fermi surface are at 300 K, without spin–orbit coupling. The plasma frequency is Drude's, unscreened. All electrons are taken to have one mean free path λ, which isn't calculated. Correlations that make electrons heavier are left out."], "structure": {"origin_choice": 2, "cell": {"a": 12.467, "c": 8.034}, "sites": [["Ba", "4a", 0, 0.75, 0.125], ["Mg", "4b", 0, 0.25, 0.375], ["Mg", "8d", 0, 0, 0.5], ["Mg", "32i", 0.1243, 0.0445, 0.1838]], "relaxed_in": "r²SCAN", "starting_structure": "a calculated one from the Alexandria database"}, "values": {"plasma_frequency_eV": 2.99, "rms_fermi_velocity_1e5_m_per_s": 5.49, "resistivity_times_mean_free_path_1e-16_ohm_m2": 33.1, "lowest_plasma_frequency_eV": 2.72, "highest_plasma_frequency_eV": 3.11, "resistivity_times_mean_free_path_along_best_axis_1e-16_ohm_m2": 30.7, "resistivity_times_mean_free_path_along_worst_axis_1e-16_ohm_m2": 39.3}, "ground_state": {"method": "r²SCAN", "program": "dft", "energy_above_hull_meV_per_atom": 0, "magnetic_order": "none"}, "notes_on_the_results": {"notes": ["The plasma frequency is 3.11 eV in the ab plane and 2.72 along c, with a root mean square of 2.99. On their own k-mesh, these sums have 0.29 states per eV and atom at the Fermi level.", "The resistivity times λ is 30.7 × 10⁻¹⁶ Ω m² in the ab plane and 39.3 along c, with a harmonic mean of 33.1."]}, "run_times": {"this_property": ["r²SCAN single point with band energies, 7 runs (24 atoms, 96 k-points): from 11 s (bands at 26 k-points) to 51 s (bands at 320 k-points) on 16 vCPUs (AMD EPYC), summing to 3.9 min.", "BoltzTraP2, band interpolation and Boltzmann transport, 4 runs (24 atoms, 11 bands): from 4 s (26 irreducible k-points) to 5 s (236 irreducible k-points) on 4 vCPUs (AMD EPYC), summing to 17 s.", "Together these used 63 vCPU-minutes."]}}